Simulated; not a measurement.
{"formula": "Zn6Ga", "space_group": "R-3", "property": "plasma frequency and Fermi velocity", "method": {"name": "r²SCAN", "program": "The DFT code and BoltzTraP2 26.3.1", "known_error": "In our tests on 28 metals, its plasma frequencies missed the measured ones by 13% in the median and were mostly too high, most of all in the magnets Fe and FeSn, at 1.7 and 2.6 times the measured."}, "notes": ["BoltzTraP2 interpolated the bands from 2965 irreducible k-points. The sums over the Fermi surface are at 300 K, without spin–orbit coupling. The plasma frequency is Drude's, unscreened. All electrons are taken to have one mean free path λ, which isn't calculated. Correlations that make electrons heavier are left out."], "values": {"plasma_frequency_eV": 7.11, "rms_fermi_velocity_1e5_m_per_s": 11.1, "resistivity_times_mean_free_path_1e-16_ohm_m2": 11.7, "lowest_plasma_frequency_eV": 6.67, "highest_plasma_frequency_eV": 7.93, "resistivity_times_mean_free_path_along_best_axis_1e-16_ohm_m2": 9.97, "resistivity_times_mean_free_path_along_worst_axis_1e-16_ohm_m2": 12.8}, "structure": {"cell": {"a": 11.11, "c": 3.104}, "sites": [["Zn", "18f", 0.0446, 0.2402, 0.4168], ["Ga", "3a", 0, 0, 0]], "relaxed_in": "r²SCAN", "starting_structure": "a calculated one from the Alexandria database"}, "ground_state": {"method": "r²SCAN", "program": "dft", "energy_above_hull_meV_per_atom": 99, "magnetic_order": "none"}, "notes_on_the_results": {"notes": ["The plasma frequency is 6.67 eV in the ab plane and 7.93 along c, with a root mean square of 7.11. On their own k-mesh, these sums have 0.25 states per eV and atom at the Fermi level.", "The resistivity times λ is 12.8 × 10⁻¹⁶ Ω m² in the ab plane and 9.97 along c, with a harmonic mean of 11.7."]}, "run_times": {"this_property": ["r²SCAN single point with band energies (7 atoms, 448 k-points, bands at 154 k-points): 16 s on 4 vCPUs (AMD EPYC).", "r²SCAN single point with band energies, 8 runs (7 atoms, 448 k-points): from 10 s (bands at 400 k-points) to 18 s (bands at 988 k-points) on 16 vCPUs, summing to 1.7 min.", "BoltzTraP2, band interpolation and Boltzmann transport, 4 runs (7 atoms, 5 bands): from 7 s (400 irreducible k-points) to 48 s (2,965 irreducible k-points) on 4 vCPUs (AMD EPYC), summing to 84 s.", "Together these used 34 vCPU-minutes."]}}